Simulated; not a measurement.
{"series": "Core levels after adsorption of substituted benzenes on Mo(110), with half a layer of O in threefold hollows (2×1)", "what_changes": "the substituent", "about": "These values are gathered from the members' own records, and the series may have further members that aren't given here. A pair of members is compared in the methods that have both. The methods disagree on it if two put it in opposite orders, each by more than any stated margin, and it's otherwise too close to tell if one is within that margin. Signs are counted likewise. A percentage is null where the mean size is within the margin. Agreement between methods doesn't show that they're right.", "quantities": [{"quantity": "shift of the named atom's line from the free molecule's, in eV", "methods_and_checks": ["Plane-wave PAW DFT in VASP 6.6.1, as the difference of total energies with and without a core hole, corrected on a surface for the hole's periodic images. Each functional takes the same structure, which r²SCAN+rVV10 in our DFT code relaxed, mostly from a learned potential's proposal. Each element's binding energies are tied to one measured line, so the functionals' agreement on their size shows little, and it's their changes between members that test them. The runs have a frozen core, and on our test molecules r²SCAN's 2p shifts of Al, Si, P and S were on average 6 to 7% larger than all-electron PySCF's, by up to 0.6 eV, and some metals' were off by as large a share or more. A small shift whose initial- and final-state parts nearly cancel can be off by a larger one. A member with unlike atoms of an element gives the sort that its note names. Unless the quantity names an element, that atom can be of another element from one member to the next, as the one that binds comes first. Outside metals each face has its own zero, its vacuum level, so a change of binding energy between faces includes that of their potentials, and spectra wouldn't show it as it stands. Members can differ in their site and coverage, and their own records have the known errors."], "members": [{"member": "aniline", "note": "1s of N in aniline, bonded to 2 H and C, and to Mo of the surface; counted from free aniline's N bonded to 2 H and C; its sort is unchecked against measurements", "r²SCAN": 0.02, "RPBE": -0.1, "PBEsol": 0.02}, {"member": "PhSH", "note": "2p3/2 of S in PhSH, bonded to H and C, and to Mo of the surface; counted from free PhSH's S bonded to H and C; its sort is unchecked against measurements", "r²SCAN": -0.39, "RPBE": -0.55, "PBEsol": -0.41}, {"member": "benzaldehyde", "note": "1s of O in benzaldehyde, bonded to C, and to 2 Mo of the surface; counted from free benzaldehyde's O bonded to C; its sort is unchecked against measurements", "r²SCAN": -1.47, "RPBE": -1.5, "PBEsol": -1.23}], "agreement": {"margin": 0.1, "all methods": {"on_each_member's_sign": {"agree": 2, "disagree": 0, "too_close_to_tell": 1}, "on_each_pair's_order": {"agree": 3, "disagree": 0}}, "RPBE against r²SCAN": {"on_each_member's_sign": {"agree": 2, "disagree": 0, "too_close_to_tell": 1}, "on_each_pair's_order": {"agree": 3, "disagree": 0}, "mean_difference": -0.103, "mean_absolute_difference_as_percent_of_the_mean_size": 16.5, "mean_absolute_difference_in_changes_between_members_as_percent_of_their_mean_size": 8.7}, "PBEsol against r²SCAN": {"on_each_member's_sign": {"agree": 2, "disagree": 0, "too_close_to_tell": 1}, "on_each_pair's_order": {"agree": 3, "disagree": 0}, "mean_difference": 0.0733, "mean_absolute_difference_as_percent_of_the_mean_size": 13.8, "mean_absolute_difference_in_changes_between_members_as_percent_of_their_mean_size": 17.4}}}, {"quantity": "C 1s binding energy from the Fermi level, in eV", "methods_and_checks": ["Plane-wave PAW DFT in VASP 6.6.1, as the difference of total energies with and without a core hole, corrected on a surface for the hole's periodic images. Each functional takes the same structure, which r²SCAN+rVV10 in our DFT code relaxed, mostly from a learned potential's proposal. Each element's binding energies are tied to one measured line, so the functionals' agreement on their size shows little, and it's their changes between members that test them. The runs have a frozen core, and on our test molecules r²SCAN's 2p shifts of Al, Si, P and S were on average 6 to 7% larger than all-electron PySCF's, by up to 0.6 eV, and some metals' were off by as large a share or more. A small shift whose initial- and final-state parts nearly cancel can be off by a larger one. A member with unlike atoms of an element gives the sort that its note names. Unless the quantity names an element, that atom can be of another element from one member to the next, as the one that binds comes first. Outside metals each face has its own zero, its vacuum level, so a change of binding energy between faces includes that of their potentials, and spectra wouldn't show it as it stands. Members can differ in their site and coverage, and their own records have the known errors."], "members": [{"member": "aniline", "note": "1s of C in aniline, bonded to 2 C and N; its sort is unchecked against measurements", "r²SCAN": 285.61, "RPBE": 285.53, "PBEsol": 285.61}, {"member": "PhSH", "note": "1s of C in PhSH, bonded to 2 C and S; its sort is unchecked against measurements", "r²SCAN": 285.11, "RPBE": 285.03, "PBEsol": 285.13}, {"member": "benzaldehyde", "note": "1s of C in benzaldehyde, bonded to H, O and C, and to Mo of the surface; its sort is unchecked against measurements", "r²SCAN": 284.2, "RPBE": 284.26, "PBEsol": 284.38}], "agreement": {"margin": 0.1, "all methods": {"on_each_member's_sign": {"agree": 3, "disagree": 0}, "on_each_pair's_order": {"agree": 3, "disagree": 0}}, "RPBE against r²SCAN": {"on_each_member's_sign": {"agree": 3, "disagree": 0}, "on_each_pair's_order": {"agree": 3, "disagree": 0}, "mean_difference": -0.0333, "mean_absolute_difference_as_percent_of_the_mean_size": 0.0, "mean_absolute_difference_in_changes_between_members_as_percent_of_their_mean_size": 9.9}, "PBEsol against r²SCAN": {"on_each_member's_sign": {"agree": 3, "disagree": 0}, "on_each_pair's_order": {"agree": 3, "disagree": 0}, "mean_difference": 0.0667, "mean_absolute_difference_as_percent_of_the_mean_size": 0.0, "mean_absolute_difference_in_changes_between_members_as_percent_of_their_mean_size": 12.8}}}, {"quantity": "shift from the substrate's own line, of a surface atom that the species has changed, in eV", "methods_and_checks": ["Plane-wave PAW DFT in VASP 6.6.1, as the difference of total energies with and without a core hole, corrected on a surface for the hole's periodic images. Each functional takes the same structure, which r²SCAN+rVV10 in our DFT code relaxed, mostly from a learned potential's proposal. Each element's binding energies are tied to one measured line, so the functionals' agreement on their size shows little, and it's their changes between members that test them. The runs have a frozen core, and on our test molecules r²SCAN's 2p shifts of Al, Si, P and S were on average 6 to 7% larger than all-electron PySCF's, by up to 0.6 eV, and some metals' were off by as large a share or more. A small shift whose initial- and final-state parts nearly cancel can be off by a larger one. A member with unlike atoms of an element gives the sort that its note names. Unless the quantity names an element, that atom can be of another element from one member to the next, as the one that binds comes first. Outside metals each face has its own zero, its vacuum level, so a change of binding energy between faces includes that of their potentials, and spectra wouldn't show it as it stands. Members can differ in their site and coverage, and their own records have the known errors."], "members": [{"member": "aniline", "note": "3d5/2 of surface Mo bonded to O and 10 Mo, and to N of the species; its sort is unchecked against measurements", "r²SCAN": 0.22, "RPBE": 0.17, "PBEsol": 0.18}, {"member": "PhSH", "note": "3d5/2 of surface Mo bonded to O and 10 Mo, and to S of the species; its sort is unchecked against measurements", "r²SCAN": 0.19, "RPBE": 0.14, "PBEsol": 0.15}, {"member": "benzaldehyde", "note": "3d5/2 of surface Mo bonded to O and 10 Mo, and to O of the species; its sort is unchecked against measurements", "r²SCAN": 0.38, "RPBE": 0.33, "PBEsol": 0.33}], "agreement": {"margin": 0.1, "all methods": {"on_each_member's_sign": {"agree": 3, "disagree": 0}, "on_each_pair's_order": {"agree": 2, "disagree": 0, "too_close_to_tell": 1}}, "RPBE against r²SCAN": {"on_each_member's_sign": {"agree": 3, "disagree": 0}, "on_each_pair's_order": {"agree": 2, "disagree": 0, "too_close_to_tell": 1}, "mean_difference": -0.05, "mean_absolute_difference_as_percent_of_the_mean_size": 19.0, "mean_absolute_difference_in_changes_between_members_as_percent_of_their_mean_size": 0.0}, "PBEsol against r²SCAN": {"on_each_member's_sign": {"agree": 3, "disagree": 0}, "on_each_pair's_order": {"agree": 2, "disagree": 0, "too_close_to_tell": 1}, "mean_difference": -0.0433, "mean_absolute_difference_as_percent_of_the_mean_size": 16.5, "mean_absolute_difference_in_changes_between_members_as_percent_of_their_mean_size": 5.3}}}]}